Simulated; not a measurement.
{"conductor": "CoAl (CsCl type)", "space_group": "Pm-3m (221)", "shape": "a free-standing wire along [110]", "atoms_in_the_bare_cut's_repeat": "Al10Co10", "nominal_diameter_nm_at_PBEsol's_lattice": 0.85, "series": ["The wires of CoAl (CsCl type) along [110]", "Conductors' bare wires of about 0.8 nm in diameter"], "about": "The ballistic conductance counts the channels that are open along the current, with the atoms at rest. It's the most that this perfect periodic structure could pass, with ideal contacts, and isn't a resistivity: a real line conducts far less once it's longer than a mean free path, and roughness can scatter its surface's states most.", "method": "Plane-wave PAW DFT in VASP, in PBEsol, r²SCAN and RPBE, at 450 eV, with the datasets Al and Co, about 11 Å of vacuum and no dipole correction. The structure is PBEsol's, and in r²SCAN and RPBE it's scaled evenly to that method's own bulk volume, without being relaxed again. The self-consistent run, which gives the work function, has a Gaussian smearing of 0.06 eV, and k-points that span 60 Å or more. In its fixed potential we took the bands and their slopes at 48 k-points in PBEsol, on a mesh that is 3 times as fine near the Fermi level. Our own script then continued each level linearly across its cell of that mesh, found the chemical potential at 300 K, and averaged the number of open channels over the electrons' energies. The bulk's values are calculated likewise, along the same direction. The nominal diameter and cross-section are those of a cylinder that holds the conductor's atoms at the bulk's mean volume for an atom. The excess energy is at 0 K, over as much of the bulk crystal as its atoms make. 1 fΩ m² is 10⁻¹⁵ Ω m², and one quantum is 77.5 µS.", "structure_found_by": "Of the round cuts of about this diameter through the crystal, we took the one that breaks the fewest bonds for its girth and keeps near the formula, by a count of bonds and not by DFT. It keeps PBEsol's bulk lattice along its axis, in the shortest repeat. PBEsol relaxed all its atoms, both as cut and from a shaken start with no symmetry. The shaken one ended no lower, to within 7 meV, so PBEsol then relaxed the other. Longer repeats and other packings weren't searched, so it needn't be the lowest form, and a real wire might reconstruct or break up. PBEsol's relaxation has 0.1 eV of smearing, and k-points that span 40 Å or more. With those it also tried a start with parallel moments and one with mixed signs. The cell is 0.186 eV lower with moments, so it was relaxed again with them, and the other methods start from those. Each method's final run also started from larger moments, whose state is taken, with no further relaxation, if it's over 3 meV lower. PBEsol was also searched again with its final run's settings, from parallel and mixed moments, and the lowest settled state is taken if it's over 3 meV lower, in that method alone and with no further relaxation. Another magnetic order may be lower still.", "tests": "Our sums gave free electrons' exact conductance within 1% in one, two and three dimensions, but they can miscount at a node or a small gap, usually upwards, unless the mesh there is very fine. Several metals' bulk conductances are within about 1% of those that a second code, our DFT code, gave by another method, and CoSi's and CuAl2's within 3%. A finer mesh moved most tested bulks' by at most about 1%. In six wires, of Cu, Ru, Mo, NiAl, CoSi and NbAs, a cutoff of 600 eV, 5 Å more vacuum or denser k-points in the self-consistent run moved r²SCAN's conductance by at most 1.3%, its excess energy by 0.2% and its work function by 0.09 eV (2%). Two other settings matter more. ", "lab_check": "The conductance hasn't been checked against measurements. The work functions missed our check, on 24 clean faces of ten elements, in films of 1.5 nm or more, against Derry, Kern and Worth's recommended values (as arXiv:1902.07811 quotes them). On average r²SCAN's were 0.28 eV (5.9%) off, PBEsol's 0.20 eV (4.2%) and RPBE's 0.41 eV (8.7%), mostly too low, where our mark was 5%. Their changes between faces were 38 to 43% off, against a mark of 35%, though about 89% had the right sign.", "doubts": ["Some of these results are doubtful; see the notes after them."], "results": {"PBEsol": {"ballistic_conductance_along": {"[110]": {"in_quanta_of_2e2_over_h": 4.72, "per_area_of_the_cross_section_per_fOhm_m2": 0.649, "the_bulk's_per_fOhm_m2": 0.436, "over_the_bulk's": 1.49, "quanta_with_the_chemical_potential_shifted_by_eV": {"-0.2": 4.57, "-0.1": 3.94, "+0.1": 5.02, "+0.2": 4.71}, "percent_in_the_up_spin": 62, "conductivity_over_the_bulk's_if_all_states_had_one_lifetime": 0.586}}, "density_of_states_at_the_chemical_potential_per_eV_and_atom_of_the_conductor": 1.01, "the_bulk's_density_of_states": 0.343, "work_function_eV": 4.37, "excess_energy_eV_per_atom": 1.002, "excess_energy_per_nominal_surface_J_m2": 3.02, "moments_in_the_atoms'_spheres_muB": {"least": -1.23, "most": 0.97, "sum": 0.8}}, "r²SCAN": {"lengths_scaled_by": 0.9994, "ballistic_conductance_along": {"[110]": {"in_quanta_of_2e2_over_h": 2.04, "per_area_of_the_cross_section_per_fOhm_m2": 0.281, "the_bulk's_per_fOhm_m2": 0.379, "over_the_bulk's": 0.741, "quanta_with_the_chemical_potential_shifted_by_eV": {"-0.2": 4.84, "-0.1": 3.45, "+0.1": 2.44, "+0.2": 3.34}, "percent_in_the_up_spin": 66, "conductivity_over_the_bulk's_if_all_states_had_one_lifetime": 0.505}}, "density_of_states_at_the_chemical_potential_per_eV_and_atom_of_the_conductor": 0.243, "the_bulk's_density_of_states": 0.299, "work_function_eV": 4.29, "excess_energy_eV_per_atom": 0.937, "excess_energy_per_nominal_surface_J_m2": 2.83, "moments_in_the_atoms'_spheres_muB": {"least": -1.65, "most": 1.66, "sum": 2.04}}, "RPBE": {"lengths_scaled_by": 1.0172, "ballistic_conductance_along": {"[110]": {"in_quanta_of_2e2_over_h": 4.3, "per_area_of_the_cross_section_per_fOhm_m2": 0.572, "the_bulk's_per_fOhm_m2": 0.419, "over_the_bulk's": 1.37, "quanta_with_the_chemical_potential_shifted_by_eV": {"-0.2": 3.95, "-0.1": 4.89, "+0.1": 4.58, "+0.2": 4.58}, "percent_in_the_up_spin": 58, "conductivity_over_the_bulk's_if_all_states_had_one_lifetime": 0.619}}, "density_of_states_at_the_chemical_potential_per_eV_and_atom_of_the_conductor": 0.855, "the_bulk's_density_of_states": 0.374, "work_function_eV": 4.21, "excess_energy_eV_per_atom": 0.838, "excess_energy_per_nominal_surface_J_m2": 2.44, "moments_in_the_atoms'_spheres_muB": {"least": -1.39, "most": 1.19, "sum": 1.4}}}, "agreement_on_the_conductance_per_area": {"[110]": {"range_across_methods_as_percent_of_their_mean": 74, "it_is": "above the bulk's in some methods, and below it in others"}}, "inside_the_wire": {"about": "In PBEsol. The shares of the conductance along [110] weigh each state by its projections on the atoms' spheres, which favour d orbitals.", "a_bond_joins_atoms_of_the_ideal_cut_within_A": 2.93, "percent_of_the_bulk's_bonds_lost": 30, "mean_change_in_a_bond's_length_percent": -1.3, "widest_distance_across_between_nuclei_A": 7.1, "percent_of_atoms_that_lost_a_bond": 80, "percent_of_the_conductance_on_those": 86}, "structure_in_PBEsol": {"repeat_A": [[3.9926, 0.0, 0.0]], "currents'_directions": {"[110]": [1.0, 0.0, 0.0]}, "atoms_A": [["Co", 0.0, 3.611, 7.223], ["Al", 1.996, 3.622, 8.612], ["Co", 1.996, 5.539, 7.223], ["Al", 0.0, 5.528, 8.612], ["Co", 0.0, 3.539, 10.05], ["Al", 1.996, 3.459, 5.815], ["Co", 1.996, 1.648, 7.301], ["Al", 0.0, 1.465, 8.649], ["Co", 1.996, 5.611, 10.05], ["Al", 0.0, 5.691, 5.815], ["Co", 1.996, 1.695, 9.896], ["Al", 0.0, 1.636, 5.904], ["Al", 1.996, 7.685, 8.649], ["Co", 0.0, 7.502, 7.301], ["Al", 1.996, 3.573, 11.308], ["Co", 0.0, 3.825, 4.484], ["Al", 0.0, 5.577, 11.308], ["Co", 1.996, 5.325, 4.484], ["Al", 1.996, 7.514, 5.904], ["Co", 0.0, 7.455, 9.896]], "their_moments_muB": [0.03, -0.01, 0.03, -0.01, 0.12, 0.02, 0.48, -0.01, 0.12, 0.02, 0.96, 0.0, -0.01, 0.48, -0.02, -1.23, -0.02, -1.23, 0.0, 0.96]}, "notes_on_the_results": {"doubts": ["In r²SCAN the conductance changes by over half within 0.1 eV of the chemical potential, so a small error in the levels would move it much."]}, "run_times": ["PBEsol relaxation of a bulk crystal, in VASP (2 atoms): 5 s on 16 vCPUs (AMD EPYC).", "PBEsol bands of a bulk crystal, in VASP (2 atoms): 82 s on 16 vCPUs (AMD EPYC).", "r²SCAN relaxation of a bulk crystal, in VASP, 2 runs (2 atoms): 16 to 30 s each on 16 vCPUs (AMD EPYC).", "r²SCAN bands of a bulk crystal, in VASP (2 atoms): 194 s on 16 vCPUs (AMD EPYC).", "RPBE relaxation of a bulk crystal, in VASP, 2 runs (2 atoms): 6 to 12 s each on 16 vCPUs (AMD EPYC).", "RPBE bands of a bulk crystal, in VASP (2 atoms): 70 s on 16 vCPUs (AMD EPYC).", "PBEsol relaxation of a wire, in VASP, 4 runs (20 atoms): 59 to 288 s each on 32 vCPUs (AMD EPYC, Intel Xeon).", "PBEsol single point of a wire, in VASP, 5 runs (20 atoms): 115 to 348 s each on 32 vCPUs (AMD EPYC, Intel Xeon).", "PBEsol bands of a wire, in VASP (20 atoms): 782 s on 32 vCPUs (Intel Xeon).", "PBEsol single point of a bulk crystal, in VASP (2 atoms): 14 s on 16 vCPUs (AMD EPYC).", "r²SCAN bands of a wire, in VASP (20 atoms): 1,140 s on 32 vCPUs (Intel Xeon).", "r²SCAN single point of a wire, in VASP (20 atoms): 378 s on 32 vCPUs (AMD EPYC).", "r²SCAN single point of a bulk crystal, in VASP (2 atoms): 35 s on 16 vCPUs (Intel Xeon).", "RPBE bands of a wire, in VASP (20 atoms): 600 s on 32 vCPUs (Intel Xeon).", "RPBE single point of a wire, in VASP (20 atoms): 245 s on 32 vCPUs (Intel Xeon).", "RPBE single point of a bulk crystal, in VASP (2 atoms): 23 s on 16 vCPUs (AMD EPYC)."]}